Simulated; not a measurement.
{"formula": "Y2PdAu", "space_group": "Amm2", "property": "plasma frequency and Fermi velocity", "method": {"name": "r²SCAN", "program": "The DFT code and BoltzTraP2 26.3.1", "known_error": "In our tests on 28 metals, its plasma frequencies missed the measured ones by 13% in the median and were mostly too high, most of all in the magnets Fe and FeSn, at 1.7 and 2.6 times the measured."}, "notes": ["BoltzTraP2 interpolated the bands from 380 irreducible k-points. The sums over the Fermi surface are at 300 K, without spin–orbit coupling. The plasma frequency is Drude's, unscreened. All electrons are taken to have one mean free path λ, which isn't calculated. Correlations that make electrons heavier are left out."], "structure": {"cell": {"a": 4.624, "b": 3.767, "c": 10.613}, "sites": [["Y", "2a", 0, 0, 0], ["Y", "2b", 0.5, 0, 0.2756], ["Pd", "2a", 0, 0, 0.7244], ["Au", "2b", 0.5, 0, 0.554]], "relaxed_in": "r²SCAN", "starting_structure": "a calculated one from the Open Quantum Materials Database"}, "values": {"plasma_frequency_eV": 4.01, "rms_fermi_velocity_1e5_m_per_s": 5.09, "resistivity_times_mean_free_path_1e-16_ohm_m2": 16.8, "lowest_plasma_frequency_eV": 3.24, "highest_plasma_frequency_eV": 4.43, "resistivity_times_mean_free_path_along_best_axis_1e-16_ohm_m2": 14.2, "resistivity_times_mean_free_path_along_worst_axis_1e-16_ohm_m2": 24.8}, "ground_state": {"method": "r²SCAN", "program": "dft", "energy_above_hull_meV_per_atom": 0, "magnetic_order": "none"}, "notes_on_the_results": {"notes": ["The plasma frequency is 4.43 eV along a, 4.25 along b and 3.24 along c, with a root mean square of 4.01. On their own k-mesh, these sums have 0.55 states per eV and atom at the Fermi level.", "The resistivity times λ is 14.2 × 10⁻¹⁶ Ω m² along a, 14.7 along b and 24.8 along c, with a harmonic mean of 16.8."]}, "run_times": {"this_property": ["r²SCAN single point with band energies, 3 runs (4 atoms, 480 k-points): from 18 s (bands at 136 k-points) to 26 s (bands at 320 k-points) on 4 vCPUs (AMD EPYC), summing to 62 s.", "BoltzTraP2, band interpolation and Boltzmann transport, 2 runs (4 atoms): 4 s (3 bands, 136 irreducible k-points) and 4 s (4 bands, 380 irreducible k-points) on 4 vCPUs (AMD EPYC).", "Together these used 4.7 vCPU-minutes."]}}